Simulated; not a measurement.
{"formula": "K4As2O5", "space_group": "Cm", "property": "spin–orbit splittings at the band edges", "method": {"name": "r²SCAN with spin–orbit coupling", "program": "dft", "known_error": "In our tests on 11 semiconductors with no atom heavier than tellurium, r²SCAN's split-off energies were typically 5% under the measured ones (in Carrier and Wei, arXiv:cond-mat/0403409), while its gaps are usually too narrow, and its spin splittings have had only one test against measurement (Sakano et al., arXiv:1205.3005)."}, "notes": ["The bands, and so the gap, were made self-consistent with spin–orbit coupling, with no atom moved.", "Coordinates of k are in the reciprocal axes of the conventional cell.", "The remaining notes are on the crystal's structure and ground state.", "The gap in r²SCAN is typically 20 to 30% too narrow, by our tests."], "caution": "The crystal's structure or ground state is in some doubt; see the notes after the results.", "structure": {"cell": {"a": 9.324, "b": 6.254, "c": 7.38, "beta": 99.43}, "sites": [["K", "2a", 0, 0, 0], ["K", "2a", 0.0097, 0, 0.508], ["K", "2a", 0.3332, 0, 0.3473], ["K", "2a", 0.6633, 0, 0.641], ["As", "2a", 0.3703, 0, 0.8386], ["As", "2a", 0.6636, 0, 0.1904], ["O", "2a", 0.5651, 0, 0.9549], ["O", "4b", 0.0885, 0.2827, 0.2866], ["O", "4b", 0.3835, 0.2161, 0.6962]], "relaxed_in": "r²SCAN", "starting_structure": "a calculated one from the Open Quantum Materials Database"}, "values": {"r²SCAN_gap_without_the_coupling_eV": 3.85, "r²SCAN_gap_with_the_coupling_eV": 3.85, "valence_top_at": "zone-boundary point k = (1, 0, 0)", "conduction_bottom_at": "Γ", "valence_spin_splitting_meV": 0, "valence_spin_splitting_coefficient_α_eV_Å": "under 0.05", "conduction_spin_splitting_meV": 0, "conduction_spin_splitting_coefficient_α_eV_Å": "under 0.05"}, "ground_state": {"method": "r²SCAN", "program": "dft", "energy_above_hull_meV_per_atom": 26, "magnetic_order": "none"}, "notes_on_the_results": {"notes": ["Without the coupling, neither edge is a threefold level that lies clear of the other bands, so no split-off energy is given.", "Spins at the valence edge: the band's two branches lie within 1 meV of each other. Near the zone-boundary point k = (1, 0, 0) they have no splitting that is linear in k, or one with a coefficient under 0.05 eV Å. The fit gives about 0.008, which is too small to be resolved here.", "Spins at the conduction edge: the band's two branches lie within 1 meV of each other. Near Γ they have no splitting that is linear in k, or one with a coefficient under 0.05 eV Å. The fit gives about 0.024, which is too small to be resolved here.", "The remaining notes are on the crystal's structure and ground state.", "Learned potentials relaxed some other structures of this formula and put them higher, and DFT didn't calculate them, so one may still be lower."]}, "run_times": {"this_property": ["r²SCAN+SOC single point with band energies (11 atoms, 48 k-points, with a search for the band edges over many further k-points): 29 s on 16 vCPUs (Intel Xeon)."]}}